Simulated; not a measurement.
{"material": "I-42m Zr₃GeO₈(101) on Fm-3m Ag(111)", "what": "A dielectric film's permittivity, and the inverse capacitance of its ideal interface, calculated in r²SCAN+rVV10", "check_against_measurements": "The interface capacitance from this method failed its check against measurements, so it is only an ideal, abrupt interface's and shouldn't be taken for a real device's. On six measured capacitors it did worse than guessing, being about 60 m²/F too low for two of amorphous Al₂O₃, for which sapphire stood in, and from 7 too low to 9 too high for the others. The permittivities were far better than guessing, but also missed the bars that were set beforehand: the static one through a few crystals with soft modes, and the electronic one narrowly.", "cell": {"method": "Both lattices are from r²SCAN+rVV10 in VASP, and the electrode is strained to fit the film. This is the pair's smallest fit, whose faces needn't be those that would grow. The learned potential PET-MAD, with D3's dispersion, relaxed 48 placings and chose the endings and how the two lie. r²SCAN+rVV10 in our DFT code then relaxed the stack to 0.01 eV/Å, within any symmetry that it nearly had, and with the electrode's last 3 Å held where that potential left it. The DFT runs have no spin. It wasn't searched for unstable modes, and nothing tests whether the two would react.", "film": {"bulk_lattice_lengths_A": [5.009, 5.009, 10.454], "atoms": 120, "thickness_between_outer_atoms_A": 22.1, "plane_at_the_interface_before_relaxing": "2 Zr and 2 O"}, "electrode": {"bulk_lattice_lengths_A": [4.083, 4.083, 4.083], "atoms": 40, "thickness_between_outer_atoms_A": 9.5, "plane_at_the_interface_before_relaxing": "8 Ag", "strain_in_the_plane": "+0.4% and +0.2%"}, "shortest_distance_across": "2.38 Å, from the electrode's Ag to the film's O"}, "definitions": "The permittivity is along the film's normal. For a film of thickness t, 1/C per area is t/(ε ε₀) plus this one interface's inverse capacitance, and a capacitor's other interface adds its own. t counts from where the film would begin if all its atoms had the density of its middle, and each Å by which that plane is moved into the film adds 11.29/ε m²/F. A negative value only means that the film acts thinner than t. The added oxide thickness is the same quantity in Å of SiO₂. The electrode's imperfect screening is included. A small part of that, the Fermi level's rise within its bands, was worked out from its levels outside the program. Here t counts from 1.71 Å above the electrode's highest atom. Our DFT code's own output counts t from the input's dielectric_boundary, midway between the two sides, and lacks that small part, so it prints another value.", "with_relaxed_ions": {"method": "r²SCAN+rVV10, on 5×3 k-points with 0.15 eV of Gaussian smearing. A charged sheet over the film draws in 3×10¹² electrons per cm², and the values come from a straight line through the potential's change in the film. The ions relax in its field, at 0 K, with the film free along its normal and in shear but clamped in its plane. Constant forces cancel those that the first relaxation left.", "program": "Our DFT code (PAW, 500 eV)", "known_error": "The permittivity was a median of 4% from measurements at room temperature, on 39 crystals, but four of the five measured above 30 came out 18 to 110% too high. The inverse capacitance failed its check, and in trials on about 40 stacks a thicker film, a tighter relaxation or an electrode's finer k-mesh moved it by up to 0.8 m²/F, but for one that then fell into another structure.", "warnings": ["Some of these results are doubtful; see the notes after them."], "errors_from_the_lines_bend_and_any_leak_alone": {"permittivity": 0.7, "inverse_capacitance_m2_per_F": 0.1}, "static_permittivity": 26.5, "inverse_interface_capacitance_m2_per_F": 1.5, "added_oxide_thickness_A": 0.5, "notes_on_the_results": {"warnings": ["The gate stack's results may be inaccurate because the permittivity varies by 2.7% near the middle of the film. Use a thicker film of one material."]}}, "with_frozen_ions": {"method": "r²SCAN+rVV10, on 5×3 k-points with 0.15 eV of Gaussian smearing. A charged sheet over the film draws in 3×10¹² electrons per cm², and the values come from a straight line through the potential's change in the film. The ions are frozen.", "program": "Our DFT code (PAW, 500 eV)", "known_error": "The permittivity was 5% too high on average, against 36 measured crystals. This inverse capacitance wasn't compared with measurements. A k-mesh twice as fine moved it by up to 0.3 m²/F on ten electrodes. VASP repeated it within 0.5 on five of the six stacks that had a value in both codes.", "errors_from_the_lines_bend_and_any_leak_alone": {"permittivity": 0.002, "inverse_capacitance_m2_per_F": 0.01}, "electronic_permittivity": 4.86, "inverse_interface_capacitance_m2_per_F": 1.6, "added_oxide_thickness_A": 0.5}, "bulk_crystal": {"method": "The dielectric response of the film's bulk crystal in r²SCAN+rVV10, along the film's normal, at 0 K and in a fixed cell", "program": "our DFT code", "known_error": "Against measurements, the electronic value was 5% too high on average (41 crystals). The static one was a median of 5% off (43), but up to 60% too high where a mode is soft, and over three times too high in rutile.", "pressure_at_this_lattice_GPa": -0.3, "static_permittivity": 24.4, "electronic_permittivity": 4.86}, "structure": {"about": "As relaxed above. The first 120 atoms are the film's.", "cell_in_the_plane_A": [[5.009, 0.0], [0.0, 11.592]], "symbols": "O Zr O O Zr O O Ge O O Zr O O Zr O O Zr O O Ge O O Zr O O Zr O O Zr O O Ge O O Zr O O Zr O O Zr O O Ge O O Zr O O Zr O O Zr O O Ge O O Zr O O Zr O O Zr O O Ge O O Zr O O Zr O O Zr O O Ge O O Zr O O Zr O O Zr O O Ge O O Zr O O Zr O O Zr O O Ge O O Zr O O Zr O O Zr O O Ge O O Zr O Ag Ag Ag Ag Ag Ag Ag Ag Ag Ag Ag Ag Ag Ag Ag Ag Ag Ag Ag Ag Ag Ag Ag Ag Ag Ag Ag Ag Ag Ag Ag Ag Ag Ag Ag Ag Ag Ag Ag Ag", "positions_A": "4.33 5.11 39.57; 0.64 0.79 38.93; 1.30 2.62 39.24; 4.03 2.21 38.26; 5.33 4.03 38.22; 1.91 5.35 37.75; 1.77 0.65 37.28; 2.96 1.93 36.90; 1.83 3.16 36.34; 4.38 3.97 36.34; 2.85 5.24 35.82; 3.97 1.41 35.57; 1.31 0.96 34.77; 0.36 2.90 34.67; 1.32 4.83 34.51; 3.90 4.34 33.82; 2.85 0.54 33.54; 4.35 1.84 33.06; 1.77 2.69 32.97; 2.86 3.98 32.43; 1.79 5.29 31.87; 1.86 0.34 31.76; 0.34 1.63 31.29; 3.92 3.61 31.06; 1.33 3.14 30.33; 0.35 5.06 30.16; 3.83 1.20 29.99; 1.41 0.73 29.27; 2.85 2.71 29.03; 4.38 3.98 28.56; 1.79 4.84 28.47; 0.35 0.35 27.90; 4.30 1.65 27.33; 1.87 2.51 27.25; 0.34 3.78 26.77; 1.42 -0.03 26.54; 1.35 5.30 25.83; 2.85 1.43 25.65; 3.83 3.36 25.46; 1.40 2.90 24.78; 2.83 4.86 24.50; 1.89 0.31 24.05; 4.28 1.21 23.91; 0.36 2.51 23.39; 4.30 3.79 22.78; 1.86 4.69 22.68; 2.84 0.19 22.24; 1.56 2.10 22.16; 3.88 1.66 21.16; 2.82 3.57 21.12; 3.83 5.47 20.92; 1.40 5.01 20.08; 5.29 1.00 19.83; 1.66 2.47 19.65; 3.97 3.52 19.15; 0.33 4.60 18.71; 1.95 0.26 18.32; 4.43 1.15 18.03; 2.73 2.19 17.96; 1.31 3.86 17.45; 1.82 10.90 39.57; 3.15 6.59 38.92; 3.80 8.42 39.24; 1.53 8.00 38.25; 2.82 9.83 38.21; 4.42 11.15 37.75; 4.27 6.45 37.28; 0.45 7.73 36.90; 4.33 8.96 36.33; 1.87 9.77 36.33; 5.35 11.04 35.82; 1.46 7.20 35.56; 3.81 6.75 34.77; 2.87 8.70 34.67; 3.83 10.63 34.51; 1.40 10.14 33.81; 0.36 6.34 33.54; 1.85 7.64 33.06; 4.28 8.49 32.96; 0.35 9.78 32.42; 4.29 11.09 31.86; 4.37 6.13 31.77; 2.86 7.42 31.29; 1.41 9.41 31.05; 3.83 8.94 30.32; 2.85 10.86 30.16; 1.33 6.99 30.00; 3.92 6.52 29.28; 0.35 8.50 29.04; 1.87 9.78 28.55; 4.29 10.64 28.46; 2.86 6.14 27.91; 1.79 7.44 27.35; 4.38 8.30 27.27; 2.86 9.58 26.77; 3.93 5.76 26.56; 3.85 11.10 25.81; 0.35 7.21 25.67; 1.33 9.15 25.48; 3.90 8.68 24.81; 0.35 10.65 24.51; 4.40 6.08 24.07; 1.79 6.99 23.94; 2.87 8.29 23.43; 1.79 9.56 22.82; 4.36 10.48 22.72; 5.31 5.98 22.24; 4.07 7.88 22.20; 1.38 7.44 21.19; 5.33 9.35 21.17; 1.33 11.26 20.97; 3.91 10.79 20.15; 2.75 6.81 19.82; 4.19 8.24 19.70; 1.49 9.30 19.22; 2.85 10.39 18.77; 4.46 6.08 18.24; 1.93 7.02 18.00; 5.22 8.03 17.99; 3.85 9.68 17.52; 1.21 9.14 6.00; 4.55 9.14 8.36; 0.39 10.58 10.68; 1.28 9.15 13.03; 4.62 9.17 15.28; 1.21 0.45 6.00; 4.55 0.44 8.36; 0.41 1.89 10.66; 1.22 0.43 13.01; 4.62 0.50 15.49; 3.71 10.59 6.00; 2.04 10.59 8.36; 2.90 0.45 10.69; 3.75 10.63 13.04; 2.08 10.62 15.38; 1.21 3.34 6.00; 4.55 3.34 8.36; 0.38 4.81 10.69; 1.24 3.38 12.98; 4.59 3.35 15.37; 3.71 1.89 6.00; 2.04 1.89 8.36; 2.91 3.35 10.68; 3.81 1.90 12.98; 2.13 1.89 15.17; 1.21 6.24 6.00; 4.55 6.24 8.36; 0.40 7.69 10.71; 1.26 6.23 13.06; 4.58 6.28 15.37; 3.71 4.79 6.00; 2.04 4.79 8.36; 2.90 6.24 10.70; 3.75 4.81 13.06; 2.10 4.80 15.41; 3.71 7.69 6.00; 2.04 7.69 8.36; 2.90 9.14 10.69; 3.75 7.70 13.02; 2.08 7.71 15.41"}, "run_times": ["structure search with the learned potential PET-MAD and D3 (160 atoms): 503 s on 16 vCPUs (AMD EPYC).", "r²SCAN+rVV10 relaxation of the stack in our DFT code (160 atoms): 755 s on 32 vCPUs (AMD EPYC).", "r²SCAN+rVV10 gating of the stack with frozen ions in our DFT code (160 atoms): 750 s on 32 vCPUs (Intel Xeon).", "r²SCAN+rVV10 gating of the stack with relaxed ions in our DFT code (160 atoms): 4,946 s on 60 vCPUs (Intel Xeon).", "r²SCAN+rVV10 dielectric response of the bulk crystal in our DFT code (12 atoms): 71 s on 16 vCPUs (AMD EPYC)."]}